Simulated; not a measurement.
{"formula": "BaCaAs2", "space_group": "P-6m2", "property": "surface energy and band edges", "of": {"face": "(1 0 -1 0)", "terminations": ["Ca, with 2 As at 1.37 Å beneath it as cut", "Ba, with 2 As at 1.37 Å beneath it as cut"]}, "method": {"name": "r²SCAN+rVV10 on a slab, with HSE06 for the band edges that are marked so", "program": "dft", "known_error": "In our tests on ten faces, ionisation energies were on average 0.4 eV off in HSE06 and 0.8 in r²SCAN, and up to 1.1 and 1.7 too low (MgO), and seven faces' affinities 0.3 and 0.4 eV off on average, and up to 0.9 and 1.2; the surface energy is untested."}, "notes": ["The cut breaks 6.6 Ba–As (3.35 Å) and 6.6 Ca–As (3.02 Å) bonds per nm², for the two new faces together.", "The slab's two sides differ, so its energy and stress are their means, and any pair of numbers is in the order of the terminations.", "The slab is bare and stoichiometric. A learned potential (PET-OMat) chose its cut and starting positions, from which r²SCAN+rVV10 relaxed it, with its middle held. A reconstruction may have been missed."], "caution": "The crystal's structure or ground state is in some doubt; see the notes after the results.", "values": {"mean_surface_energy_J_per_m2": 0.75, "ionisation_energy_eV": [2.46, 1.83], "electron_affinity_eV": [2.27, 1.64], "ionisation_energy_hse06_eV": [2.59, 1.96], "electron_affinity_hse06_eV": [2.06, 1.44], "mean_tensile_surface_stress_averaged_over_directions_N_per_m": 0.3, "outer_atoms_move_out_from_slab_middle_A": [{"Ca": -0.35}, {"Ba": -0.16}]}, "structure": {"cell": {"a": 4.751, "c": 6.362}, "sites": [["Ba", "1a", 0, 0, 0], ["Ca", "1d", "1/3", "2/3", 0.5], ["As", "2i", "2/3", "1/3", 0.3019]], "relaxed_in": "r²SCAN+rVV10", "starting_structure": "a calculated one from the Open Quantum Materials Database", "slab": {"atoms": 24, "thickness_A": 24.7, "surface_cell": {"a": 4.75, "b": 6.36, "gamma": 90.0}}}, "ground_state": {"method": "r²SCAN+rVV10", "program": "dft", "energy_above_hull_meV_per_atom": 2, "magnetic_order": "none"}, "notes_on_the_results": {"notes": ["The remaining notes are on the crystal's structure and ground state.", "In r²SCAN+rVV10, a gap as narrow as this crystal's is often half the real one, or less."]}, "run_times": {"this_property": ["The learned potential PET-OMat, first guess at the structure, which DFT may not use (4 atoms): 8 s on 4 vCPUs (Intel Xeon).", "The learned potential PET-OMat, screening and relaxations of candidate slabs, 3 runs (at most 128 atoms): from 24 s (1 face) to 1.9 min (12 faces) on 16 vCPUs (AMD EPYC), summing to 3.2 min.", "r²SCAN+rVV10 single point, 11 runs: from 19 s (24 atoms, 30 k-points, cell with vacuum) to 4.7 min (56 atoms, 42 k-points, cell with vacuum) on 16 vCPUs (AMD EPYC), summing to 18 min.", "r²SCAN+rVV10 single point, 9 runs: from 11 s (4 atoms, 270 k-points) to 68 s (4 atoms, 1,596 k-points) on 4 vCPUs (AMD EPYC), summing to 4.5 min.", "r²SCAN+rVV10 relaxation in a fixed cell, 7 runs (cell with vacuum): from 18 s (16 atoms, 15 k-points, 5 steps) to 3.2 min (56 atoms, 20 k-points, 5 steps) on 16 vCPUs (AMD EPYC), summing to 8.0 min.", "r²SCAN+rVV10 single point with band energies, 2 runs (24 atoms, bands at 22 k-points, cell with vacuum): 44 s (30 k-points) and 53 s (24 k-points) on 16 vCPUs (AMD EPYC).", "r²SCAN+rVV10 single point with band energies (4 atoms, 180 k-points, bands at 1 k-point): 6 s on 4 vCPUs (AMD EPYC).", "HSE06 single point with band energies (4 atoms, 180 k-points, bands at 2 k-points): 14 s on 16 vCPUs (AMD EPYC).", "HSE06 single point, 3 runs (cell with vacuum): from 43 s (16 atoms, 8 k-points) to 3.3 min (40 atoms, 9 k-points) on 16 vCPUs (AMD EPYC), summing to 4.8 min.", "Together these used 9.8 vCPU-hours.", "These runs were for 4 cuts of its faces together."]}}